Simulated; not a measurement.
{"what": "The passage of one Ta atom through monolayer 1H-MoS₂ with two S vacancies, one in each face and as close as they can be.", "series": ["Metals through monolayer 1H-MoS₂ with two S vacancies, one in each face and as close as they can be (the metal changes)", "Ta through monolayer 1H-MoS₂ with two S vacancies, one in each face and as close as they can be, under biaxial tension (the strain changes)", "Ta through openings in monolayer 1H-MoS₂ (the opening changes)", "Ta through sheets with two chalcogen vacancies, one in each face and as close as they can be (the sheet changes)"], "method": "Plane-wave PAW DFT in our DFT code, with a smooth cutoff about 450 eV, Gaussian smearing of 0.01 eV, a dipole correction and a search for lower electronic states at each minimum and top. Structures, and every value that names no other method, are from r²SCAN+rVV10 on Γ alone, at its own lattice constant. The values of HSE06+rVV10, rev-vdW-DF2, RPBE are single points at those structures, and not their own minima or saddles. HSE06's rVV10 has our DFT code's own fitted damping. RPBE has no dispersion. Each value under energies includes the change that r²SCAN+rVV10 gave on a Γ-centred 3×3 k-mesh. The periodic cell is neutral, with one guest, and the sheet free-standing, with no substrate, metal film or field. Energies are static, with no zero-point or thermal terms, and with collinear spin and no spin–orbit coupling.", "search": "The learned potential PET-MAD-S 1.6 proposed the structures: it dropped the atom on up to ten spots of each face (or of one, where they're alike) and put it at 16 random places in the sheet, all within 2.4 Å of the defect's middle, and relaxed 6 ways through, of which 3 had their minima relaxed in DFT. The minima and tops given here were then relaxed in r²SCAN+rVV10, with every atom free and the cell fixed, the tops by a climbing elastic band. The atom was also dropped into the widest channel in r²SCAN+rVV10 itself. The path is the lowest over all those hops, which may be joined through copies by symmetry. Hops that looked far lower than the highest weren't climbed. No path was tried on which the atom stays behind in place of one of the sheet's, so a lower route may exist.", "lab_check": "The barriers are unchecked, as we found no measured one for a metal's passage through a known opening. Against related measurements, mostly on supported sheets or bulk crystals, r²SCAN+rVV10 missed two of our marks. Taking a top under the free atom's energy plus 0.3 eV as passable, it gave 4 of 5 reported outcomes (3 of them inferred with DFT's help), but not the only one that was blocked, Au at bilayer silica. For K on graphene it gave a binding 46% (0.46 eV) stronger, and a height just over 7% lower, than those on graphite, against marks of 25% and 7%. It met our marks on 6 bond lengths in graphene's holes (1.2% off on average; 4 are EXAFS fits of N-doped carbon powders) and on adatoms' sites and magnetism (5 of 6 right, but not Co's site).", "known_errors": "The search can miss a lower path or minimum. A second one, with other random starts and twice the effort, moved 5 of 58 random cases' barriers by over 0.1 eV: one down by 0.4 eV (53%), and four up by 8 to 14%. Another learned potential led DFT to a barrier over 0.1 eV lower in 2 of 27 (by 4 to 5%), and to such a deeper minimum in 1 of 28 (by 7% of its binding). Cells about twice as large moved 10 barriers by 0.05 eV on average (1.5% of their mean, but 45% of the smallest), and their binding energies by up to 7%, though the cases that depend most on the k-mesh weren't among them. In 4 cases VASP, on the same structures, differed by up to 0.02 eV in the barrier (at most 8%) and up to 0.13 eV in the binding energy (29% of that one).", "definitions": "A minimum counts if the guest has pulled none of the sheet's atoms from its place and lies within 3.2 Å of the defect's axis, or else only where no other was found. A landing is the lowest such one that an atom dropped from that side relaxed into, which can lie within the sheet, or at which the proposed paths stopped at over 2.1 Å from the middle on that side, if the way from there has the same top. A barrier is the path's top over that landing, so it leaves out the energy to get away again afterwards. The binding energy is the free atom's and the empty sheet's, less that of the deepest minimum that counts, which needn't lie on the path. A height is over the sheet's middle plane, as that lies about the atom. The solid metal is bcc Ta.", "empty_sheet": {"cell": "Mo27S52", "unstrained_lattice_constant_A": 3.172, "faces_are_alike": true, "widest_straight_channel_radius_to_the_nuclei_A": 1.73, "cell_moment_muB": {"r²SCAN+rVV10": 0.0, "HSE06+rVV10": 0.0, "rev-vdW-DF2": 0.0, "RPBE": 0.0}, "highest_filled_and_lowest_empty_level_from_the_upper_vacuum_eV": {"r²SCAN+rVV10": [-6.07, -4.88], "HSE06+rVV10": [-6.38, -4.7]}, "about": "This is the lowest form that was found from starts near the plain cut. One whose atoms have hopped to other sites could be lower.", "largest_move_as_the_opening_relaxed_A": 0.18}, "free_atom_moment_muB": {"r²SCAN+rVV10": 3.0, "HSE06+rVV10": 3.0, "rev-vdW-DF2": 3.0, "RPBE": 3.0}, "energies": {"barrier_from_above_eV": {"r²SCAN+rVV10": 3.59, "HSE06+rVV10": 3.31, "rev-vdW-DF2": 3.6, "RPBE": 3.81}, "binding_energy_eV": {"r²SCAN+rVV10": 6.48, "HSE06+rVV10": 6.82, "rev-vdW-DF2": 6.42, "RPBE": 5.45}, "top_over_the_free_atom_eV": {"r²SCAN+rVV10": -2.89, "HSE06+rVV10": -3.51, "rev-vdW-DF2": -2.82, "RPBE": -1.64}, "deepest_minimum_over_the_solid_metal_eV": {"r²SCAN+rVV10": 1.83}, "top_over_the_solid_metal_eV": {"r²SCAN+rVV10": 5.41}, "deepest_minimum_over_an_adatom_on_the_perfect_sheet_eV": {"r²SCAN+rVV10": -3.36, "HSE06+rVV10": -3.9, "rev-vdW-DF2": -3.26, "RPBE": -3.14}, "top_over_an_adatom_on_the_perfect_sheet_eV": {"r²SCAN+rVV10": 0.23, "HSE06+rVV10": -0.59, "rev-vdW-DF2": 0.35, "RPBE": 0.67}}, "agreement": {"barrier_from_above": "The 4 functionals span 0.50 eV (14% of r²SCAN+rVV10's value), and agree on the sign.", "binding_energy": "The 4 functionals span 1.37 eV (21% of r²SCAN+rVV10's value), and agree on the sign.", "top_over_the_free_atom": "The 4 functionals span 1.87 eV (65% of r²SCAN+rVV10's value), and agree on the sign."}, "rates": {"about": "log₁₀ of the passages a second of an atom at the upper landing, by Arrhenius's law with an assumed, and not calculated, attempt frequency of 10¹³ per second. It leaves out getting away on the far side, and the atom's leaving by easier ways.", "at_100_C": {"r²SCAN+rVV10": -35.5, "HSE06+rVV10": -31.7, "rev-vdW-DF2": -35.6, "RPBE": -38.5, "spread_in_decades": 6.8}, "at_400_C": {"r²SCAN+rVV10": -13.9, "HSE06+rVV10": -11.8, "rev-vdW-DF2": -14.0, "RPBE": -15.5, "spread_in_decades": 3.7}}, "landing_from_above": {"height_A": 1.72, "nearest_neighbours_A": {"Mo": [2.5, 2.5, 2.71], "S": [2.63, 2.63]}, "guest_hirshfeld_moment_muB": 0.0, "guest_bader_charge_e": 0.92, "largest_move_of_a_sheet_atom_A": 0.28, "cell_moment_muB": {"r²SCAN+rVV10": 1.0, "HSE06+rVV10": 1.0, "rev-vdW-DF2": 1.0, "RPBE": 1.0}, "highest_filled_and_lowest_empty_level_from_the_upper_vacuum_eV": {"r²SCAN+rVV10": [-5.06, -4.49], "HSE06+rVV10": [-5.45, -4.28]}}, "top_of_the_path": {"height_A": 0.0, "nearest_neighbours_A": {"Mo": [2.36, 2.48, 2.7, 2.94], "S": [2.62, 2.62]}, "guest_hirshfeld_moment_muB": 0.42, "guest_bader_charge_e": 0.84, "sheet_bonds_made": ["Mo–S from 4.14 to 2.54 Å", "Mo–S from 4.14 to 2.54 Å"], "largest_move_of_a_sheet_atom_A": 1.64, "cell_moment_muB": {"r²SCAN+rVV10": 1.0, "HSE06+rVV10": 1.0, "rev-vdW-DF2": 1.0, "RPBE": 1.0}, "highest_filled_and_lowest_empty_level_from_the_upper_vacuum_eV": {"r²SCAN+rVV10": [-5.58, -4.95], "HSE06+rVV10": [-5.85, -4.7]}, "energy_of_bending_the_sheet_alone_eV": 4.94}, "path": {"about": "From above to below, in r²SCAN+rVV10, without the finer mesh. Energies count from the landing from above, and the images' include the smearing's entropy.", "steps": [{"minimum_eV": 0.0, "height_A": 1.72, "nearest_neighbours_A": {"Mo": [2.5, 2.5, 2.71], "S": [2.63, 2.63]}}, {"hop": "climbed", "top_eV": 3.55, "images_height_A": [1.72, 1.53, 1.29, 0.72, 0.0, -0.7, -1.28, -1.52, -1.72], "images_eV": [0.0, 0.82, 2.31, 3.41, 3.55, 3.44, 2.34, 0.89, 0.0], "images_cell_moment_muB": [1.0, 1.0, 1.0, 1.0, 1.0, 1.0, 1.0, 1.0, 1.0]}, {"minimum_eV": 0.0, "height_A": -1.72, "nearest_neighbours_A": {"Mo": [2.5, 2.5, 2.71], "S": [2.63, 2.63]}}], "crosses_this_far_from_the_axis_A": 1.0, "higher_paths_tops_eV": [3.66, 4.44]}, "structures": {"about": "Cartesian positions in Å, from r²SCAN+rVV10, of the guest and of 24 of the sheet's atoms about its way.", "cell": [[14.276, 8.242, 0.0], [-14.276, 8.242, 0.0], [0.0, 0.0, 17.0]], "empty": ["Mo 3.12 -1.80 0.00", "S 4.73 -2.73 1.55", "S 4.73 -2.73 -1.55", "Mo 1.43 0.82 0.00", "S 3.05 0.02 1.55", "S 3.05 0.02 -1.55", "Mo 4.71 0.92 0.00", "Mo -1.43 0.82 0.00", "S -1.54 2.63 1.55", "S -1.54 2.63 -1.55", "Mo 0.00 3.60 0.00", "S 1.54 2.63 1.55", "S 1.54 2.63 -1.55", "Mo 3.15 3.62 0.00", "Mo -1.56 -4.54 0.00", "Mo -3.12 -1.80 0.00", "S -1.51 -2.65 1.55", "S -1.51 -2.65 -1.55", "Mo 1.56 -4.54 0.00", "Mo 0.00 -1.65 0.00", "S 1.51 -2.65 1.55", "S 1.51 -2.65 -1.55", "S -3.05 0.02 1.55", "S -3.05 0.02 -1.55"], "landing_from_above": ["Ta 0.43 -0.25 1.69", "Mo 3.13 -1.81 -0.01", "S 4.72 -2.72 1.56", "S 4.75 -2.74 -1.53", "Mo 1.60 1.01 -0.12", "S 3.04 0.01 1.59", "S 3.16 -0.01 -1.60", "Mo 4.72 0.92 0.00", "Mo -1.44 0.83 0.06", "S -1.50 2.67 1.59", "S -1.52 2.65 -1.53", "Mo 0.02 3.66 -0.01", "S 1.59 2.73 1.52", "S 1.54 2.83 -1.67", "Mo 3.17 3.69 -0.04", "Mo -1.61 -4.59 -0.04", "Mo -3.16 -1.85 -0.01", "S -1.57 -2.74 1.52", "S -1.68 -2.75 -1.67", "Mo 1.56 -4.55 0.00", "Mo -0.08 -1.89 -0.12", "S 1.51 -2.64 1.59", "S 1.59 -2.73 -1.60", "S -3.06 -0.03 1.59", "S -3.06 -0.01 -1.53"], "top_of_the_path": ["Ta 1.00 0.03 0.00", "Mo 3.16 -1.97 0.00", "S 4.76 -2.81 1.57", "S 4.76 -2.81 -1.57", "Mo 2.78 1.76 0.00", "S 3.08 -0.11 1.59", "S 3.08 -0.11 -1.58", "Mo 4.96 0.64 0.00", "Mo -1.58 0.81 0.00", "S -1.54 2.64 1.55", "S -1.54 2.64 -1.55", "Mo -0.02 3.68 0.00", "S 1.62 3.03 1.62", "S 1.62 3.03 -1.62", "Mo 3.11 4.16 0.00", "Mo -1.68 -4.61 0.00", "Mo -3.19 -1.87 0.00", "S -1.69 -2.80 1.62", "S -1.69 -2.80 -1.62", "Mo 1.55 -4.62 0.00", "Mo -0.13 -2.04 0.00", "S 1.51 -2.81 1.57", "S 1.51 -2.81 -1.57", "S -3.13 -0.05 1.57", "S -3.13 -0.05 -1.57"]}, "run_times": ["relaxation with r²SCAN+rVV10 in our DFT code (3 atoms): 6 s on 8 vCPUs (AMD EPYC).", "starting structures, relaxed by the learned potential PET-MAD-S 1.6 (79 atoms): 47 s on 4 vCPUs (AMD EPYC).", "r²SCAN+rVV10 relaxations in our DFT code, with searches for lower electronic states, 18 runs (79 to 80 atoms): 88 to 549 s each on 16 vCPUs (AMD EPYC).", "a search for resting places and paths, by the learned potential PET-MAD-S 1.6 (80 atoms): 973 s on 8 vCPUs (AMD EPYC).", "r²SCAN+rVV10 climbing elastic band in our DFT code, with a search for lower electronic states at its top, 3 runs (80 atoms): 1,759 to 2,862 s each on 16 vCPUs (AMD EPYC).", "single points in our DFT code, with searches for lower electronic states, by r²SCAN+rVV10, rev-vdW-DF2, RPBE, 4 runs (1 to 80 atoms): 84 to 733 s each on 16 vCPUs (AMD EPYC).", "HSE06+rVV10 single point in our DFT code, started from r²SCAN+rVV10's, with searches for lower electronic states, 3 runs (1 to 80 atoms): 16 to 44 s each on one H200.", "single points in our DFT code, with searches for lower electronic states, by r²SCAN+rVV10 (79 atoms): 310 s on 16 vCPUs (AMD EPYC).", "HSE06+rVV10 single point in our DFT code, started from r²SCAN+rVV10's, with searches for lower electronic states (79 atoms): 34 s on one H100.", "r²SCAN+rVV10 relaxation of the solid metal in our DFT code (1 atoms): 20 s on 8 vCPUs (AMD EPYC)."]}